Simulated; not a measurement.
{"formula": "NbO(PO4)", "space_group": "P4/n", "property": "Seebeck coefficient against doping and temperature", "of": {"carriers": "holes"}, "method": {"name": "Boltzmann equation at a constant relaxation time, on r²SCAN's bands with spin–orbit coupling", "program": "The DFT code and BoltzTraP2 26.3.1"}, "notes": ["BoltzTraP2 interpolated the bands from 210 k-points that symmetry leaves distinct, and misses further points near the edges by about 2 meV.", "Each mass is that of one parabolic band with as many holes and the same conductivity or Seebeck coefficient.", "The values without an axis are for grains of all orientations side by side.", "While one sign of carrier conducts, the coefficient depends on how the relaxation time changes with energy, and not on its length. The second set of values has scattering in proportion to the density of states, which in doped crystals missed measurements by more, nearly always falling short, and sometimes had the wrong sign.", "Doping only moves the Fermi level in the static crystal's bands, which is crude at 10²¹ per cm³. Phonon drag and polarons are left out, and whether the crystal can be so doped or so heated isn't calculated.", "The remaining notes are on the crystal's structure and ground state.", "In a wide-gap oxide of Ti, V, Nb, Ta, Mo or W, the gap in r²SCAN is typically 0 to 15% below the measured edge of absorption, by our tests."], "caution": "Some of these results are doubtful; see the notes after them.", "structure": {"origin_choice": 2, "cell": {"a": 6.419, "c": 4.103}, "sites": [["Nb", "2c", 0.25, 0.25, 0.2813], ["P", "2a", 0.25, 0.75, 0], ["O", "2c", 0.25, 0.25, 0.7098], ["O", "8g", 0.0561, 0.7302, 0.786]], "relaxed_in": "r²SCAN", "starting_structure": "a measured one from the Crystallography Open Database"}, "values": {"net_doping_per_cm3": [1e+18, 1e+19, 1e+20, 1e+21], "seebeck_coefficient_microvolt_per_K": {"300 K": [751, 553, 356, 167], "600 K": [825, 626, 428, 232], "900 K": [863, 665, 467, 270]}, "seebeck_coefficient_with_scattering_by_density_of_states_microvolt_per_K": {"300 K": [691, 493, 299, 130], "600 K": [794, 595, 398, 209], "900 K": [847, 648, 450, 257]}, "seebeck_coefficient_by_axis_microvolt_per_K": {"a": {"300 K": [742, 543, 346, 158], "600 K": [821, 623, 425, 231], "900 K": [865, 667, 468, 272]}, "c": {"300 K": [764, 566, 369, 177], "600 K": [829, 630, 432, 234], "900 K": [861, 663, 465, 266]}}, "conductivity_over_relaxation_time_1e18_per_ohm_m_s": {"300 K": [0.011, 0.11, 1.1, 10], "600 K": [0.009, 0.09, 0.89, 8.6], "900 K": [0.0079, 0.079, 0.79, 7.7]}, "conductivity_over_relaxation_time_by_axis_1e18_per_ohm_m_s": {"a": {"300 K": [0.0093, 0.093, 0.92, 8.3], "600 K": [0.0073, 0.073, 0.72, 6.9], "900 K": [0.0064, 0.064, 0.64, 6.2]}, "c": {"300 K": [0.014, 0.14, 1.4, 14], "600 K": [0.012, 0.12, 1.2, 12], "900 K": [0.011, 0.11, 1.1, 11]}}, "fermi_level_below_the_valence_band_top_eV": {"300 K": [-0.16, -0.1, -0.04, 0.04], "600 K": [-0.38, -0.26, -0.14, -0.01], "900 K": [-0.61, -0.43, -0.25, -0.07]}, "conductivity_mass_in_electron_masses": {"300 K": [2.6, 2.6, 2.6, 2.8], "600 K": [3.1, 3.1, 3.1, 3.3], "900 K": [3.6, 3.6, 3.6, 3.7]}, "seebeck_mass_in_electron_masses": {"300 K": [7.4, 7.4, 7.4, 7.2], "600 K": [6.5, 6.5, 6.5, 6.3], "900 K": [5.8, 5.8, 5.8, 5.7]}, "highest_power_factor_over_relaxation_time_1e10_W_per_m_K2_s": {"300 K": 28, "600 K": 47, "900 K": 56}, "doping_at_that_power_factor_per_cm3": {"300 K": 1e+21, "600 K": 1e+21, "900 K": 1e+21}, "seebeck_coefficient_at_that_power_factor_microvolt_per_K": {"300 K": 167, "600 K": 232, "900 K": 270}, "gap_of_these_bands_eV": 3.82}, "ground_state": {"method": "r²SCAN", "program": "dft", "energy_above_hull_meV_per_atom": 0, "magnetic_order": "none"}, "notes_on_the_results": {"notes": ["The bands have a gap of 3.82 eV, against a gap of 3.82 eV without spin–orbit coupling.", "Within 0.3 eV of their top, the valence bands have maxima at Γ (one valley), at R (2 valleys, shared by 2 bands, 0.01 eV lower), at a point near k = (0.07, 0.08, 0.5) (one valley, 0.10 eV lower), at Z (one valley, 0.14 eV lower) and further off at other points. Here k is in the reciprocal axes of the conventional cell. Valleys with a barrier of under 15 meV between them count as one.", "The highest power factor is sought among the dopings of 10¹⁷ to 10²¹ per cm³ that give the coefficient the carriers' own sign, and leave the Fermi level within 0.5 eV of the gap. At 300, 600 and 900 K it is still rising at one of those limits."], "on_the_method": {"known_error": "In our only tests with gaps over 1 eV in r²SCAN, on three oxides and TiCoSb, whose gaps reach 2.2 eV, it fell short of all 14 measured coefficients, typically by a third."}}, "run_times": {"this_property": ["r²SCAN+SOC single point with band energies, 2 runs (14 atoms, 54 k-points): 11 s (bands at 39 k-points) and 31 s (bands at 211 k-points) on 16 vCPUs (AMD EPYC).", "BoltzTraP2, band interpolation and Boltzmann transport (14 atoms, 16 bands, 210 irreducible k-points): 6 s on 4 vCPUs (AMD EPYC).", "BoltzTraP2, band interpolation and search for valleys (14 atoms, 16 bands, 210 irreducible k-points): 3 s on 4 vCPUs (AMD EPYC).", "Together these used 12 vCPU-minutes."]}}